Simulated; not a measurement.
{"formula": "FeSnF4", "space_group": "C2/c", "property": "orbital make-up of the electronic states", "method": {"name": "r²SCAN+U (U = 2.5 eV on Fe), with Löwdin's projections of the states", "program": "our DFT code", "known_error": "In our tests on eleven compounds of Cr to Ni, VASP's U, which acts on other orbitals than our DFT code's, gave the d states 1 to 9 points more of the valence edge, in one made the lowest empty state another band's, and moved the d states' centre up by up to 0.4 eV and the anion's p down by up to 0.6 in the five where those were compared, while another choice of orbitals often changes a share by 10 to 60% of itself."}, "notes": ["Our DFT code projects the states on free atoms' orbitals, made orthogonal by Löwdin's method, and our own script averages over energy, so counts and shares are approximate.", "A shell's centre is the mean energy of the middle 80% of its filled states, over all its element's atoms, and its marks are the means around their 10% and 90% points. Its count includes its share of the bonds, so a formally empty shell has one too.", "What a shell has below the lowest energy that is counted, as in the 2s bands of N, O and F, is left out, so its count can be short.", "Energies are from the valence-band top, and states are counted down to −12 eV, or −17 for Sn 5s. A shell may have gaps between its marks, so its centre is a mean and needn't be a level. Weight in a distant band can pull a mark far out, and the centre too.", "The U lowers the filled states of the shell that it acts on and raises the empty ones, so these figures depend on its size.", "The shares of the highest filled and the lowest empty state are means over any states that are degenerate with them. Those within 0.3 eV can differ, since a flatter band nearby can outweigh that state.", "The rest of the states lies in shells that aren't named, such as most elements' outer s, or in no orbital, as between the atoms. Most metals' empty p shells aren't projected on, so their neighbours' counts and shares take in part of that weight.", "These states are calculated without spin–orbit coupling, which would split Sn 5p.", "The remaining notes are on the crystal's structure and ground state.", "In our tests on five chlorides and bromides, the gap in r²SCAN with a U was up to 1.5 eV too narrow. We have tested no fluoride, whose gap may be several eV too narrow.", "r²SCAN+U can choose the wrong magnetic order, or give one to a crystal that really has none."], "caution": "The crystal's structure or ground state is in some doubt; see the notes after the results.", "values": {"filled_shells": {"Fe 3d": {"electrons_per_atom": 6.1, "centre_eV": -3.29, "lower_mark_eV": -6.5, "upper_mark_eV": -0.4}, "Sn 5s": {"electrons_per_atom": 1.7, "centre_eV": -4.88, "lower_mark_eV": -9.0, "upper_mark_eV": -1.5}, "Sn 5p": {"electrons_per_atom": 0.9, "centre_eV": -5.33, "lower_mark_eV": -7.3, "upper_mark_eV": -2.0}, "F 2p": {"electrons_per_atom": 5.7, "centre_eV": -5.54, "lower_mark_eV": -7.4, "upper_mark_eV": -3.6}}, "shares_within_0.3_eV_of_the_valence_band_top_percent": {"Fe 3d": 92, "F 2p": 6, "Sn 5s": 1, "Sn 5p": 1, "the rest": 1}, "shares_within_0.3_eV_of_the_conduction_band_bottom_percent": {"Sn 5p": 79, "F 2p": 10, "Fe 3d": 1, "Sn 5s": 1, "the rest": 9}, "shares_of_the_highest_filled_state_percent": {"Fe 3d": 81, "F 2p": 11, "Sn 5s": 6, "Sn 5p": 1, "the rest": 1}, "shares_of_the_lowest_empty_state_percent": {"Sn 5p": 82, "F 2p": 9, "the rest": 10}}, "structure": {"cell": {"a": 12.819, "b": 4.864, "c": 5.625, "beta": 102.21}, "sites": [["Fe", "4c", 0.25, 0.25, 0], ["Sn", "4e", 0, 0.2439, 0.25], ["F", "8f", 0.0895, 0.4271, 0.9516], ["F", "8f", 0.1924, 0.0549, 0.2774]], "relaxed_in": "r²SCAN+U (U = 2.5 eV on Fe)", "starting_structure": "a calculated one from the Alexandria database"}, "ground_state": {"method": "r²SCAN+U", "program": "our DFT code", "energy_above_hull_meV_per_atom": 24, "magnetic_order": "antiferromagnetic"}, "notes_on_the_results": {"notes": ["The remaining notes are on the crystal's structure and ground state.", "The crystal's relaxation moved far from the starting structure.", "The crystal's relaxation began in space group Cc with 12 atoms in the primitive cell, and ended within 0.03 Å of the higher symmetry of space group C2/c.", "Another structure of this formula, one from Alexandria in space group P-1, lies 5 meV per atom below the crystal.", "The electrons with a U may settle in several states, and this is the lowest that a search found in this cell."]}, "run_times": {"this_property": ["Our DFT code, r²SCAN+U single point with density of states (24 atoms, 75 k-points, 600-point k-mesh for the density of states, spin-polarised): 1.8 min on 16 vCPUs (AMD EPYC)."]}}